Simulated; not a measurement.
{"formula": "LiAgF4", "space_group": "C2/c", "property": "band gap", "method": {"name": "HSE06, without phonons or spin–orbit coupling, but for the values that name the coupling", "program": "dft", "known_error": "In our one test on a compound with trivalent Cu, Ag or Au, the mixed-valent AgO, HSE06's gap was a few tenths of an eV narrower than the measured one, though it often overstates other metals' gaps between d levels."}, "notes": ["If this gap lies between the filled and the empty d levels of Ag, excitations within that shell can absorb light far below it.", "Coordinates of k are in the reciprocal axes of the conventional cell."], "structure": {"cell": {"a": 10.861, "b": 5.887, "c": 4.871, "beta": 112.76}, "sites": [["Li", "4e", 0, 0.1692, 0.25], ["Ag", "4c", 0.25, 0.25, 0], ["F", "8f", 0.1087, 0.1034, 0.6751], ["F", "8f", 0.1304, 0.3655, 0.1731]], "relaxed_in": "r²SCAN", "starting_structure": "a calculated one from the Materials Project"}, "values": {"band_gap_eV": 3.4, "gap_type": "indirect", "valence_top_at": "zone-boundary point k = (1, 0, 0)", "conduction_bottom_at": "Γ", "least_direct_gap_eV": 3.52, "least_direct_gap_at": "zone-boundary point k = (0.5, 0.5, −0.5)", "band_gap_with_spin_orbit_eV": 3.39}, "ground_state": {"method": "r²SCAN", "program": "dft", "energy_above_hull_meV_per_atom": 0, "band_gap_eV": 1.79, "magnetic_order": "none"}, "notes_on_the_results": {"notes": ["The gap with spin–orbit coupling is HSE06's, less the 0.01 eV that the coupling takes from the gap in r²SCAN on this structure.", "In hindsight, the test on AgO probably shows no error of HSE06's."]}, "run_times": {"this_property": ["HSE06 single point with band energies (12 atoms, 64 k-points, bands at 2 k-points): 14 s on 16 vCPUs (AMD EPYC).", "r²SCAN+SOC single point with band energies (12 atoms, 72 k-points, with a search for the band edges over many further k-points): 8 s on 16 vCPUs (AMD EPYC).", "Together these used 5.9 vCPU-minutes.", "Of these, the runs added for a study of the band edges with spin–orbit coupling (methods run: r²SCAN+SOC) used 2.1 vCPU-minutes.", "A calculation may also rest on runs that weren't added for it."]}}